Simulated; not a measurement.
{"series": "Capture at the levels of B_Si–Be_Si in 4H-SiC", "what_changes": "the charge", "about": "These values are gathered from the members' own records, and the series may have further members that aren't given here. A pair of members is compared in the methods that have both. The methods disagree on it if two put it in opposite orders, each by more than any stated margin, and it's otherwise too close to tell if one is within that margin. Signs are counted likewise. A percentage is null where the mean size is within the margin. Agreement between methods doesn't show that they're right.", "quantities": [{"quantity": "the level above the valence band, in eV", "methods_and_checks": ["DFT, in supercells of 120 to 224 sites, with the screened hybrid HSE06, r²SCAN with 1/ε∞ of exact exchange (DD-r²SCAN), the middle-range hybrid HISS and plain r²SCAN. Each has its own band edges and its own curves, along the line between the two charges' minima. A small v is a vacancy. HSE06's levels passed their lab check, missing 55 measured ones, mostly in Si, Ge and GaN, by 0.13 eV on average (10% of the gap), while HISS's and r²SCAN's failed it. HSE06's differences within a host missed by 0.14 eV, nearly their own mean size, its only three in oxides were about 0.4 eV too shallow, and no gate oxide or silicon nitride was checked."], "members": [{"member": "(0/-1)", "note": "It lies on the hexagonal site of Si and the hexagonal site of Si.", "HSE06": 0.22, "DD-r²SCAN": 0.36, "HISS": 0.42}, {"member": "(-1/-2)", "note": "It lies on the hexagonal site of Si and the hexagonal site of Si. Its own record has further notes.", "HSE06": 1.2, "DD-r²SCAN": 1.23, "HISS": 1.36, "r²SCAN": 0.85}, {"member": "(-2/-3)", "note": "It lies on the hexagonal site of Si and the hexagonal site of Si. Its own record has further notes.", "HSE06": 2.02, "DD-r²SCAN": 2.21, "HISS": 2.42, "r²SCAN": 1.67}], "agreement": {"margin": 0.03, "all methods": {"on_each_member's_sign": {"disagree": 0}, "on_each_pair's_order": {"disagree": 0}}, "DD-r²SCAN against HSE06": {"on_each_member's_sign": {"disagree": 0}, "on_each_pair's_order": {"disagree": 0}, "mean_difference": 0.12, "mean_absolute_difference_as_percent_of_the_mean_size": 10.5, "mean_absolute_difference_in_changes_between_members_as_percent_of_their_mean_size": 8.9}, "HISS against HSE06": {"on_each_member's_sign": {"disagree": 0}, "on_each_pair's_order": {"disagree": 0}, "mean_difference": 0.253, "mean_absolute_difference_as_percent_of_the_mean_size": 22.1, "mean_absolute_difference_in_changes_between_members_as_percent_of_their_mean_size": 13.3}, "r²SCAN against HSE06": {"on_each_member's_sign": {"disagree": 0}, "on_each_pair's_order": {"disagree": 0}, "mean_difference": -0.35, "mean_absolute_difference_as_percent_of_the_mean_size": 21.7, "mean_absolute_difference_in_changes_between_members_as_percent_of_their_mean_size": 0.0}}}, {"quantity": "the mean of the two charges' relaxation energies, in eV", "methods_and_checks": ["DFT, in supercells of 120 to 224 sites, with the screened hybrid HSE06, r²SCAN with 1/ε∞ of exact exchange (DD-r²SCAN), the middle-range hybrid HISS and plain r²SCAN. Each has its own band edges and its own curves, along the line between the two charges' minima. A small v is a vacancy. These missed their lab check: 20 in HSE06, mostly in GaN, were too large by 0.17 eV on average (53% of their mean), as an offset and not a factor, though changes within a host were good to 28%."], "members": [{"member": "(0/-1)", "note": "It lies on the hexagonal site of Si and the hexagonal site of Si. HSE06's, DD-r²SCAN's and HISS's rest on an extended curve.", "HSE06": 0.27, "DD-r²SCAN": 0.32, "HISS": 0.57}, {"member": "(-1/-2)", "note": "It lies on the hexagonal site of Si and the hexagonal site of Si. Its own record has further notes.", "DD-r²SCAN": 0.55, "HISS": 0.74, "r²SCAN": 0.38}, {"member": "(-2/-3)", "note": "It lies on the hexagonal site of Si and the hexagonal site of Si. Its own record has further notes.", "HSE06": 0.74, "DD-r²SCAN": 0.78, "HISS": 0.89, "r²SCAN": 0.65}]}, {"quantity": "the classical barrier to capturing an electron, in eV, where the level is in the gap and the curves give one under 2.5", "methods_and_checks": ["DFT, in supercells of 120 to 224 sites, with the screened hybrid HSE06, r²SCAN with 1/ε∞ of exact exchange (DD-r²SCAN), the middle-range hybrid HISS and plain r²SCAN. Each has its own band edges and its own curves, along the line between the two charges' minima. A small v is a vacancy. These missed their lab check: half of 16 in HSE06 were 0.12 to 2.3 eV where the measured activation energy is under 0.09, so a high one doesn't show that the real capture is slow."], "members": [{"member": "(0/-1)", "note": "It lies on the hexagonal site of Si and the hexagonal site of Si. HSE06's is over 2.5. HISS's rests on an extended curve."}, {"member": "(-1/-2)", "note": "It lies on the hexagonal site of Si and the hexagonal site of Si. Its own record has further notes. HISS's rests on an extended curve."}, {"member": "(-2/-3)", "note": "It lies on the hexagonal site of Si and the hexagonal site of Si. Its own record has further notes.", "HSE06": 0.03, "DD-r²SCAN": 0.06, "HISS": 0.03, "r²SCAN": 0.01}]}, {"quantity": "the classical barrier to capturing a hole, in eV, where the level is in the gap and the curves give one under 2.5", "methods_and_checks": ["DFT, in supercells of 120 to 224 sites, with the screened hybrid HSE06, r²SCAN with 1/ε∞ of exact exchange (DD-r²SCAN), the middle-range hybrid HISS and plain r²SCAN. Each has its own band edges and its own curves, along the line between the two charges' minima. A small v is a vacancy. These missed their lab check: half of 16 in HSE06 were 0.12 to 2.3 eV where the measured activation energy is under 0.09, so a high one doesn't show that the real capture is slow."], "members": [{"member": "(0/-1)", "note": "It lies on the hexagonal site of Si and the hexagonal site of Si. HSE06's, DD-r²SCAN's and HISS's rest on an extended curve.", "HSE06": 0.0, "DD-r²SCAN": 0.03, "HISS": 0.0}, {"member": "(-1/-2)", "note": "It lies on the hexagonal site of Si and the hexagonal site of Si. Its own record has further notes. HSE06's rests on an extended curve."}, {"member": "(-2/-3)", "note": "It lies on the hexagonal site of Si and the hexagonal site of Si. Its own record has further notes. HSE06's, DD-r²SCAN's, HISS's and r²SCAN's rest on an extended curve."}]}]}